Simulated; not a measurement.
{"formula": "Sr2CoTaO6", "space_group": "Fm-3m", "property": "point defect", "of": {"defect": "Co on Ta's site"}, "method": {"name": "r²SCAN supercell at one k-point, searched from several starting structures in PBEsol, corrected for its size, and set against HSE06's band edges", "program": "VASP 6.6.1, with our DFT code for the band edges and the permittivity, and pydefect 0.10.1 for the correction"}, "notes": ["The remaining notes are on the crystal's structure and ground state.", "The gap in r²SCAN is typically 20 to 30% too narrow, by our tests."], "caution": "Some of these results are doubtful; see the notes after them.", "structure": {"cell": {"a": 7.765}, "sites": [["Sr", "8c", 0.25, 0.25, 0.25], ["Co", "4a", 0, 0, 0], ["Ta", "4b", 0.5, 0.5, 0.5], ["O", "24e", 0.2461, 0, 0]], "relaxed_in": "r²SCAN", "starting_structure": "a calculated one from the Open Quantum Materials Database"}, "values": {"host_band_gap_eV": 3.98, "stable_charges": [0, -1, -2, -3], "further_charges_may_be_stable": true, "transition_levels": [{"charges": "0/-1", "above_valence_band_eV": 0.62, "below_conduction_band_eV": 3.36}, {"charges": "-1/-2", "above_valence_band_eV": 2.12, "below_conduction_band_eV": 1.86}, {"charges": "-2/-3", "above_valence_band_eV": 2.86, "below_conduction_band_eV": 1.12}], "formation_energy_with_fermi_level_at_valence_band_top_eV": {"0": 2.42, "-1": 3.03, "-2": 5.15, "-3": 8.01}, "formation_energy_with_fermi_level_in_mid_gap_eV": 1.04, "growth_for_these_energies": {"favours_the_defect": "most", "chemical_potentials_from_elements_at_0_K_eV": {"Co": -1.89, "Ta": -9.6}, "in_equilibrium_with": ["O₂ gas at 1000 K and 1 bar", "solid SrCo₃O₆ (structure by analogy)", "solid Sr₅Co₄O₁₂ from the Materials Project"]}, "opposite_growth": {"chemical_potentials_from_elements_at_0_K_eV": {"Co": 0.0, "Ta": -6.08}, "in_equilibrium_with": ["elemental Co", "solid Sr₅Ta₄O₁₅ from the Materials Project"], "adds_to_formation_energy_eV": 1.63}, "unpaired_electrons": {"0": 0, "-1": 5, "-2": 4, "-3": 3}, "capture_of_a_carrier": {"charge_before": -2, "captures": "hole", "zero_phonon_line_eV": 2.12, "relaxation_energy_eV": 0.32, "mean_phonon_energy_meV": 41, "huang_rhys_factor": 7.8, "classical_barrier_to_nonradiative_capture_eV": 2.52, "emission_peak_if_radiative_eV": 1.8, "emission_width_at_300_K_eV": 0.33}}, "ground_state": {"method": "r²SCAN", "program": "our DFT code", "energy_above_hull_meV_per_atom": 0, "magnetic_order": "none"}, "notes_on_the_results": {"notes": ["Charges from 0 to −4 were calculated, in a supercell of 60 atoms whose images lie 9.5 Å apart. There, at one mean-value k-point, away from Γ, VASP relaxed 24 defect structures with PBEsol, and then, with r²SCAN, the best at each charge that the defect held. A relaxation stops, often at its first step in the second functional, once it is predicted to gain under 4 meV more in the first or 8 meV in the second, and that gain is counted. One that runs out of steps may have up to 50 meV left. The size correction (after Kumagai and Oba) uses a static permittivity of 21.", "Aligned by the mean electrostatic potential, HSE06's valence-band top lies 1.56 eV below r²SCAN's, and its conduction-band bottom 0.79 eV above r²SCAN's, whose gap is 1.62 eV with the supercell's settings. These values leave out spin–orbit coupling, which narrows the ground state's gap by 0.03 eV. Unless it is said below, a deep level stays put while those edges move, so its depth changes by that edge's shift.", "At a charge of −2, with four unpaired electrons and 71% of the atoms' spin on one Co, it has 6 O at 1.95 to 2.01 Å, where Ta had 6 O at 1.97 Å. At a charge of −3, with three unpaired electrons and 79% of the atoms' spin on one Co, it has 6 O at 2.01 Å, where Ta had 6 O at 1.97 Å. At a charge of −1, with five unpaired electrons and 61% of the atoms' spin on one Co, it has 6 O at 1.97 Å, where Ta had 6 O at 1.97 Å. At a charge of 0, it has 6 O at 1.94 Å, where Ta had 6 O at 1.97 Å.", "At a charge of −2 the defect can capture a hole from the valence-band top, which frees 2.12 eV. The atoms then move, by 1.3 amu^½ Å in mass-weighted distance, and give 0.32 eV to phonons, so the emission peaks at 1.80 eV. Of that relaxation, 0.21 eV is the correction for the cell's size, mostly for the ions' polarisation beyond it. The motion and its forces are only those within the cell. By the forces that set off that motion, the phonons' mean energy is 41 meV, and so the Huang–Rhys factor is 7.8. That makes the band 0.27 eV wide at half its height in the cold, and 0.33 eV at 300 K. The two states' parabolas cross 2.5 eV up, which is the classical barrier to capture without light. Any error in HSE06's gap passes into these energies. Stiff modes rule the phonons' mean energy, so the Huang–Rhys factor is a lower bound. This isn't the light of a transition within Co's own d or f shells, which wasn't calculated. The hole is taken from its band's edge, though by this method it first traps itself in this crystal, by 0.30 eV, which would lower the zero-phonon line by as much. In our tests in GaN, this method's emission peaks were 0.15 to 0.9 eV too low.", "Where Co has a partly filled d or f shell, its levels are less sure, since r²SCAN misplaces such a shell. No run was made at a positive charge, since the search stops where PBEsol shows no level of the defect's own for more holes, so such a state isn't ruled out.", "O₂ is taken as no richer than at 1000 K and 1 bar, and all else is at 0 K. With the Fermi level less than 1.40 eV below the conduction-band bottom its energy is below zero, so it would form until it had pushed the Fermi level back.", "The level (0/−1) lies inside r²SCAN's own valence band, and would leave the gap if it moved with that edge to HSE06's. Only the nearest neighbours are listed, so longer bonds may be left out. The host's Co may turn high-spin beside a defect, which wasn't sought, so lower states may have been missed. HSE06 may make the gap of a non-magnetic compound of Co far too wide, as it does pyrite's by over 1 eV, so levels may lie nearer one edge or both than is given. The edges' error also passes into the formation energies of charged states, and of those with a shallow or localised carrier."], "on_the_method": {"known_error": "This sort of defect wasn't checked systematically, but donors' levels deeper than 0.1 eV were 0.4 eV from measured ones on average, and anion vacancies' 0.6 eV; formation energies were 0.5 eV off for Schottky and Frenkel pairs, nearly all in halides, and a like calculation of neutral oxygen vacancies was 0.8 eV off."}}, "run_times": {"this_property": ["Our DFT code, r²SCAN single point (10 atoms, 5×5×5 k-mesh): 5 s on 4 vCPUs (AMD EPYC).", "Our DFT code, HSE06 single point with band energies (10 atoms, 5×5×5 k-mesh, bands at 1 k-point): 11 s on 16 vCPUs (AMD EPYC).", "Our DFT code, r²SCAN single point with band energies (10 atoms, 6×6×6 k-mesh, bands at 4 k-points): 6 s on 4 vCPUs (AMD EPYC).", "Our DFT code, r²SCAN DFPT Γ-point phonons, permittivity and Born charges with their ground state (10 atoms, 5×5×5 k-mesh, further k-points of its own for the field's response): 27 s on 16 vCPUs (AMD EPYC).", "pydefect, finite-size charge corrections, 25 runs: 2 to 4 s each on 4 vCPUs (AMD EPYC), summing to 68 s.", "Its runs, timed or not, include those on the perfect crystal, and any on an element, but not those behind its hull of competing phases."]}}